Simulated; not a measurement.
{"material": "amorphous Al₅₇Si₂₃K₂₀ oxide", "family": "silicate glasses and oxynitrides", "design": {"base": "Al", "second": "K", "second_percent": 20, "third": "Si", "third_percent": 23, "fourth": null, "fourth_percent": 0, "nitrogen": 0}, "nominal_atomic_percent": {"Al": 23.6, "K": 8.28, "O": 58.59, "Si": 9.52}, "method": "One cell of this glass, which learned potentials quenched from the melt and DFT then relaxed. One cell's values scatter about the glass's. Springs kept the hot anions from pairing. So fast a quench leaves more disorder than a real glass has, and the composition may really crystallise or unmix. VASP then calculated the cells in r²SCAN+rVV10 at one k-point, without spin. A cell counts as relaxed if no force is over 0.15 eV/Å. A learned potential proposes how the ions follow a strain or a field, and directions in which it slides are pinned. That can leave one cell's modulus a fifth too high. The moduli are Voigt's averages, an upper bound. Neighbours are counted within 1.32 times the cation's usual distance to its three nearest anions, and their means are over the cations. The mean bond length averages each kind of bond's median. The formation energy is from the elements' crystals and molecules, whose runs had their own cutoff and k-meshes, with no correction. The electrons' responses are plain r²SCAN's. The spectrum is of independent electrons on a finer mesh, with the empty bands raised by HSE06's shift. Tauc's line is fitted where α is 30,000 to 200,000 per cm, and no gap is given where it ends well below the cells' lowest transitions. The index is at 633 nm, from ε∞ in a finite field, with that spectrum's dispersion.", "check_against_measurements": {"summary": "Against measurements on dense films and bulk glasses of oxides and oxynitrides, this method's mean error, and its root-mean-square error in a change, were: density 1% low and 5% (45 cases); Young's modulus 18% low and 21% (29 cases); index 1% high and 3% (34 cases); dielectric constant κ 3% low and 37% (76 cases); Tauc gap 13% low and 23% (31 cases, and 1 with no value). Over amorphous materials of all sorts, they were 1% high and 2% for 50 bond lengths, and 1% high and 13% for 53 coordination numbers. No formation energy or thermal conductivity was compared.", "properties": {"density": {"bar": "met", "least_change_taken_as_resolved": "12%"}, "Young's modulus": {"bar": "missed, with an error in a change of 21% (23% among films), against a bar of 11% and 64% for predicting no change", "least_change_taken_as_resolved": "26%"}, "refractive index": {"bar": "missed, with an error in a change of 4.1% among films, against a bar of 3.5% and 19% for predicting no change", "least_change_taken_as_resolved": "7%"}, "dielectric constant κ": {"bar": "missed, with an error in a change of 37% (45% among films), against a bar of 15% and 90% for predicting no change", "least_change_taken_as_resolved": "45%"}, "Tauc gap": {"bar": "missed, with an error in a change of 23%, against a bar of 9% and 39% for predicting no change", "least_change_taken_as_resolved": "26%"}, "mean bond length": {"bar": "missed, with an error in a change of 2.7% among films, against a bar of 2% and 22% for predicting no change", "least_change_taken_as_resolved": "4%"}, "mean coordination number": {"bar": "missed, with an error in a change of 13% (15% among films), against a bar of 10% and 69% for predicting no change", "least_change_taken_as_resolved": "17%"}}}, "atoms_in_the_cell": {"Al": 24, "K": 8, "O": 60, "Si": 10}, "density_g_per_cm3": 2.589, "youngs_modulus_gpa": 76.127, "mean_coordination": 4.786, "mean_bond_length_angstrom": 2.074, "formation_energy_ev_per_atom": -3.033, "bulk_modulus_gpa": 45.308, "shear_modulus_gpa": 31.2, "failures": [], "structure_from_the_learned_potential": {"cubic_cell_side_angstrom": 11.345, "positions_angstrom": {"Al": [[3.917, 7.867, 11.191], [2.077, 5.557, 10.109], [9.934, 0.585, 7.843], [10.121, 3.381, 5.983], [1.32, 8.129, 1.846], [0.656, 5.279, 1.909], [9.033, 2.986, 0.595], [3.735, 8.413, 8.701], [1.603, 3.982, 7.093], [7.886, 0.622, 9.664], [9.487, 1.063, 4.785], [4.877, 1.752, 9.892], [5.809, 4.504, 9.139], [2.783, 10.253, 6.139], [10.828, 5.567, 8.296], [6.878, 7.037, 10.971], [7.245, 4.493, 6.52], [8.449, 10.539, 3.514], [10.543, 6.502, 11.339], [0.566, 10.781, 3.745], [1.528, 10.513, 8.863], [8.571, 9.329, 9.189], [4.914, 7.914, 5.869], [6.779, 7.345, 8.341]], "K": [[4.279, 6.326, 2.796], [2.63, 10.964, 0.868], [1.008, 2.229, 10.424], [6.026, 0.022, 6.667], [2.997, 2.655, 3.961], [1.01, 7.302, 5.288], [5.959, 10.131, 0.498], [6.719, 3.04, 3.533]], "O": [[4.368, 2.207, 8.296], [2.899, 8.187, 1.166], [0.059, 11.289, 8.373], [8.222, 10.475, 10.679], [10.189, 6.212, 9.721], [1.347, 10.319, 5.214], [7.848, 0.493, 4.568], [3.076, 7.005, 9.775], [3.036, 4.299, 10.831], [8.56, 1.389, 11.316], [1.271, 6.634, 2.754], [5.699, 4.376, 5.707], [7.257, 3.758, 8.245], [3.272, 0.572, 6.531], [0.883, 1.102, 3.038], [5.469, 3.459, 10.503], [10.229, 5.657, 1.656], [9.892, 4.054, 7.92], [0.913, 3.744, 2.675], [6.261, 7.51, 4.837], [3.045, 4.105, 6.128], [6.546, 6.013, 9.574], [0.975, 9.636, 2.551], [4.164, 9.407, 5.534], [8.262, 11.136, 1.912], [1.23, 9.784, 10.42], [1.721, 2.43, 7.827], [0.27, 4.226, 6.031], [7.209, 8.338, 9.812], [10.502, 2.421, 1.355], [4.686, 5.077, 7.972], [4.255, 9.226, 10.137], [10.375, 6.689, 7.036], [1.231, 5.125, 8.523], [8.512, 10.905, 8.261], [2.706, 0.445, 9.141], [0.851, 5.616, 0.116], [7.866, 6.269, 3.105], [3.864, 1.838, 0.01], [10.156, 8.959, 9.747], [9.99, 1.561, 6.381], [4.46, 3.814, 1.802], [8.911, 7.522, 5.128], [8.327, 6.599, 0.516], [8.982, 1.83, 8.826], [8.266, 8.349, 7.633], [11.235, 8.088, 0.583], [8.157, 4.075, 1.665], [5.432, 7.277, 0.519], [8.954, 3.853, 10.433], [3.942, 6.462, 5.772], [7.808, 8.967, 3.301], [7.611, 6.162, 7.053], [8.489, 3.828, 5.579], [10.137, 10.911, 4.059], [10.229, 2.506, 4.036], [5.225, 7.985, 7.679], [6.199, 0.709, 9.731], [2.488, 9.372, 7.784], [10.536, 10.734, 0.43]], "Si": [[11.307, 2.422, 2.774], [8.577, 5.627, 1.801], [8.903, 7.18, 6.696], [9.006, 11.242, 0.536], [4.342, 5.01, 6.398], [8.771, 3.444, 8.914], [2.997, 1.441, 7.872], [7.661, 7.586, 4.076], [11.107, 9.416, 10.927], [4.16, 3.452, 0.301]]}}, "structure_relaxed_by_dft": {"cubic_cell_side_angstrom": 11.218, "positions_angstrom": {"Al": [[3.896, 7.782, 11.11], [2.08, 5.501, 9.957], [9.9, 0.622, 7.837], [9.972, 3.352, 5.907], [1.327, 7.972, 1.863], [0.682, 5.13, 1.856], [8.87, 2.917, 0.54], [3.743, 8.383, 8.645], [1.565, 4.021, 6.934], [7.74, 0.559, 9.541], [9.32, 1.035, 4.781], [4.651, 1.517, 9.805], [5.506, 4.236, 8.938], [2.829, 10.297, 6.1], [10.677, 5.543, 8.169], [6.774, 6.768, 10.812], [7.12, 4.442, 6.373], [8.308, 10.395, 3.503], [10.394, 6.403, 11.215], [0.506, 10.622, 3.795], [1.686, 10.584, 8.871], [8.515, 9.154, 9.106], [4.828, 7.901, 5.782], [6.678, 7.167, 8.234]], "K": [[4.242, 6.188, 2.817], [2.591, 10.869, 1.186], [0.981, 2.301, 10.353], [6.11, 11.077, 6.681], [2.988, 2.504, 3.868], [1.001, 7.298, 5.168], [5.973, 9.812, 0.79], [6.552, 2.895, 3.467]], "O": [[4.44, 2.471, 8.267], [2.909, 8.164, 1.222], [0.215, 0.184, 8.444], [8.097, 10.267, 10.601], [10.027, 6.177, 9.589], [1.344, 10.387, 5.276], [7.684, 0.445, 4.577], [3.012, 6.996, 9.681], [3.092, 4.274, 10.668], [8.396, 1.336, 11.13], [1.341, 6.452, 2.704], [5.583, 4.427, 5.55], [7.077, 3.682, 8.057], [3.414, 0.74, 6.424], [0.832, 0.975, 2.953], [5.456, 3.301, 10.453], [10.134, 5.55, 1.678], [9.716, 4.043, 7.791], [0.933, 3.583, 2.58], [6.165, 7.457, 4.773], [2.964, 4.089, 5.903], [6.327, 5.795, 9.408], [0.902, 9.354, 2.739], [4.158, 9.429, 5.427], [8.199, 11.113, 1.946], [1.334, 9.809, 10.392], [1.77, 2.506, 7.731], [0.218, 4.231, 5.902], [7.209, 8.077, 9.705], [10.342, 2.325, 1.275], [4.482, 5.102, 7.815], [4.3, 9.149, 10.088], [10.273, 6.679, 6.911], [1.21, 5.122, 8.378], [8.522, 10.748, 8.211], [2.991, 0.621, 9.039], [0.824, 5.477, 0.067], [7.74, 6.151, 3.082], [3.752, 1.774, 0.112], [10.165, 8.91, 9.571], [9.92, 1.546, 6.337], [4.42, 3.748, 1.84], [8.81, 7.531, 5.001], [8.256, 6.451, 0.501], [8.804, 1.819, 8.696], [8.136, 8.302, 7.501], [11.17, 7.981, 0.552], [8.037, 3.957, 1.675], [5.373, 7.089, 0.538], [8.766, 3.839, 10.292], [3.793, 6.503, 5.637], [7.637, 8.856, 3.117], [7.547, 6.087, 6.923], [8.34, 3.716, 5.447], [9.968, 10.723, 4.116], [10.088, 2.417, 3.958], [5.168, 7.932, 7.578], [6.046, 0.582, 9.501], [2.574, 9.454, 7.754], [10.43, 10.605, 0.456]], "Si": [[11.149, 2.308, 2.694], [8.483, 5.496, 1.806], [8.799, 7.158, 6.567], [8.893, 11.102, 0.537], [4.217, 5.041, 6.229], [8.569, 3.427, 8.771], [3.125, 1.656, 7.722], [7.539, 7.509, 3.973], [11.067, 9.34, 10.799], [4.164, 3.379, 0.327]]}}, "run_times": ["melt and quench on the learned potential PET-MAD-S 1.6 (with VASP's single points, to correct its pressure), 6 runs (98 to 102 atoms): 5,362 to 9,650 s each on 4 vCPUs (AMD EPYC).", "r²SCAN+rVV10 relaxation in VASP, 6 runs (98 to 102 atoms): 242 to 1,609 s each on 16 vCPUs (AMD EPYC, Intel Xeon).", "r²SCAN response to a field in VASP, 4 runs (98 to 102 atoms): 789 to 2,060 s each on 16 vCPUs (AMD EPYC, Intel Xeon).", "r²SCAN response to a field in VASP (again, by damped steps, as the Born charges had missed their sum rule), 4 runs (98 to 102 atoms): 2,034 to 3,134 s each on 16 vCPUs (AMD EPYC).", "r²SCAN+rVV10 force constants in VASP, 4 runs (98 to 102 atoms): 475 to 953 s each on 16 vCPUs (AMD EPYC).", "r²SCAN+rVV10 elastic constants in VASP, 6 runs (98 to 102 atoms): 712 to 1,847 s each on 16 vCPUs (AMD EPYC, Intel Xeon).", "HSE06 levels in VASP, 4 runs (98 to 102 atoms): 127 to 228 s each on 16 vCPUs (AMD EPYC).", "r²SCAN optical spectrum in VASP, 4 runs (98 to 102 atoms): 516 to 1,000 s each on 16 vCPUs (AMD EPYC, Intel Xeon)."]}